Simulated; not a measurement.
{"material": "amorphous SiO₂/largely crystalline HfO₂ with an oxide layer of Ho, at 10.9×10¹⁴ cations/cm²", "family": "thinner and thicker dipole layers between amorphous silica and largely crystalline hafnia", "design": {"dopant": "Ho", "codopant": null, "share": 50, "cations": 12}, "added_cations_1e14_per_cm2": {"Ho": 10.88}, "method": "Learned potentials made this structure. NEP89 quenched the two films, and PET-MAD relaxed them, and then, with every mass set to 25 u, melted the middle of the stack at 5000 K, held it at 3200 K for 4.5 ps, cooled it to 1400 K in 9 ps and then to 100 K, and relaxed it. r²SCAN in our DFT code at 500 eV (PAW, Γ point, dipole correction) then relaxed it for up to 12 steps, towards 0.12 eV/Å. Atoms tagged 0 stayed where the potentials put them, and those tagged 2 moved as one body. The undoped stacks' and crystalline oxides' values were calculated beforehand in our DFT code, with the same PAW files. A threshold shift is the vacuum step of a blank, which is the same stack with a layer of HfO₂, less this stack's. The learned potential is poor for open 4f shells, so it melted Y in place of Ho, and only the DFT relaxation tells the two apart. There Ho is trivalent, with its 4f electrons held in the core, so their levels are left out of the gap. The blank's layer has as many cations as this one. What HSE06 adds to the blank is taken from a blank with eight. No cell was tested for whether bonds still join the silica to the hafnia.", "check_against_measurements": "At this dose the method failed its check. With La, Al and Y, mean shifts from the blank were 0.37 V off, where predicting no shift gives 0.29, though the three came out in the measured order. From the stack with no layer, which wasn't the check's zero, they were 0.20 V off. The measured values were interpolated or scaled from other doses, and the other elements and quantities are unchecked at this one. No measured shift was compared for Ho.", "limits": "There is no silicon channel, gate metal or fixed charge, and the layer was put at the interface by hand. The potentials have no explicit long-range electrostatics. PET-MAD's energies favour large dipoles more than r²SCAN's do, so it probably exaggerates differences between layers. The slab's free faces can set its gap. The melt's height is fixed by an assumed volume for each oxide, which the added thickness mostly repeats.", "note": "This is one small glass. Its step scatters from glass to glass by 0.6 to 1.2 V, depending on the layer, so only the mean of many is a prediction. A state's shares are as our DFT code divides it among the atoms, and another division would give other shares.", "caution": "Some of these results are doubtful; see the notes after them.", "zero_of_the_shifts": "The blank only adds HfO₂ to HfO₂, which should shift nothing, yet its vacuum step lies 0.41 ± 0.05 V from that of the stack with no layer, for an unknown cause. So the zero of these shifts is unsure by about that much, and those from the blank were mostly more negative than the measured ones.", "threshold_shift_of_all_cells_V": {"mean": -0.715, "standard_error": 0.075, "cells": 128, "mean_from_the_stack_with_no_layer": -0.305}, "r2SCAN": {"vacuum_step_hafnia_less_silica_eV": -1.165, "slab_gap_eV": 3.912, "highest_filled_state_shares": {"O": 0.92, "Si": 0.0, "Hf": 0.03, "Ho": 0.05}, "lowest_empty_state_shares": {"O": 0.4, "Si": 0.0, "Hf": 0.6, "Ho": 0.0}, "threshold_shift_V": -0.812, "largest_force_left_eV_per_angstrom": 0.095, "dopants": {"Ho": {"effective_coordination_number": 5.37, "oxygen_bond_angstrom": 2.259, "share_of_its_oxygens_on_Si": 0.33, "share_of_its_oxygens_on_Hf": 0.59}}, "Si_O_Si_bridges": 42, "oxygens_on_one_Si": 12, "O_O_bonds": 0}, "structure_from_the_learned_potentials": {"cell_angstrom": [10.5, 10.5, 31.0], "elements": "O O Si O Si O O O O O Si Si O O O O O O O Si O O Si O O O O O Si O O O O Si O Si O Si O O Si O O O Si O O O Si O Si Si Si Si Si O O O O O O O O O Si Si Si Si O Si O Si Hf O O O Hf Hf O O O O O O Hf Hf O O O O O O O O O O O O O O O Hf Hf O O Hf Hf O O Hf Hf O O O Hf O O Hf Hf Hf O Hf O O O O O Hf O O Hf Hf O Hf O O O O Hf Hf O O Hf Hf O O Ho O O Ho O Ho O O O Ho Ho Ho Ho Ho O Ho O O O O Ho O O O O Ho Ho O", "tags": "000100110111100000111011001101010000010101100100101111111100111110000000112212212121222121111221222222112111122221221122112121122211211112121112111111111111111111111111111111", "positions_angstrom": [[3.497, 2.172, 6.513], [4.709, 10.22, 8.84], [0.591, 2.062, 8.875], [7.461, 2.61, 9.516], [2.102, 1.363, 6.523], [1.678, 7.81, 5.415], [0.799, 2.009, 10.456], [2.752, 3.624, 11.072], [9.574, 1.588, 8.531], [8.419, 0.631, 10.856], [6.771, 3.974, 9.993], [7.585, 5.432, 12.539], [5.407, 3.776, 10.855], [1.025, 2.388, 5.858], [9.637, 4.157, 6.606], [4.038, 8.484, 6.067], [7.383, 0.137, 8.482], [5.687, 0.768, 6.673], [5.221, 8.164, 10.657], [4.09, 4.452, 11.539], [9.997, 6.398, 10.758], [10.448, 8.305, 9.148], [4.663, 1.005, 9.841], [7.744, 4.68, 11.104], [1.365, 6.654, 7.796], [8.922, 6.267, 8.226], [7.887, 7.848, 10.07], [2.418, 7.885, 10.07], [2.509, 8.99, 6.173], [10.272, 8.212, 12.804], [2.26, 10.498, 5.648], [3.261, 1.08, 10.614], [4.19, 7.248, 8.444], [8.236, 1.189, 9.35], [9.948, 6.637, 5.88], [6.011, 10.142, 7.814], [7.526, 5.428, 6.186], [3.96, 7.308, 10.039], [5.747, 3.474, 6.588], [5.91, 3.235, 16.839], [4.978, 2.168, 7.127], [6.954, 4.702, 13.8], [1.443, 2.259, 15.206], [4.911, 2.234, 8.77], [9.001, 5.64, 6.735], [9.089, 5.835, 13.113], [5.216, 6.1, 6.548], [1.629, 1.094, 8.071], [1.329, 1.04, 14.123], [0.963, 3.523, 8.235], [5.397, 1.667, 17.002], [9.29, 7.195, 9.517], [6.741, 8.03, 11.219], [2.2, 2.12, 11.242], [10.32, 6.668, 12.329], [3.955, 5.925, 10.859], [4.107, 4.339, 13.134], [4.799, 1.406, 15.518], [6.573, 4.87, 8.641], [2.074, 9.091, 7.726], [6.773, 6.808, 12.265], [7.099, 9.33, 12.154], [10.284, 0.547, 14.217], [6.685, 0.733, 17.302], [7.124, 0.456, 11.848], [6.244, 4.941, 7.034], [4.938, 7.596, 7.076], [1.471, 7.997, 8.721], [6.199, 8.6, 7.348], [1.042, 6.544, 6.197], [1.518, 5.007, 5.913], [0.704, 3.779, 6.632], [9.996, 9.128, 21.458], [4.693, 2.695, 21.558], [6.351, 6.48, 23.77], [9.851, 3.957, 23.58], [6.421, 3.836, 21.347], [8.1, 5.364, 24.062], [8.096, 9.244, 25.516], [8.136, 10.034, 21.799], [6.351, 3.955, 23.578], [8.023, 5.055, 22.014], [2.85, 6.479, 23.771], [10.107, 10.122, 19.713], [4.6, 5.365, 24.062], [1.099, 0.117, 24.048], [8.104, 6.805, 25.582], [7.978, 2.538, 21.558], [9.85, 1.236, 23.762], [2.256, 10.228, 14.44], [9.458, 7.4, 20.73], [6.281, 7.358, 18.056], [4.684, 5.182, 21.771], [4.598, 9.244, 25.52], [4.6, 6.804, 25.585], [1.045, 4.821, 21.908], [6.347, 9.208, 23.566], [4.598, 3.991, 25.531], [9.85, 6.482, 23.76], [4.598, 1.549, 25.576], [9.85, 9.21, 23.564], [6.351, 7.954, 25.152], [7.507, 3.689, 17.977], [6.168, 10.335, 19.899], [2.85, 9.205, 23.566], [8.112, 6.672, 19.284], [9.611, 3.794, 21.499], [10.378, 2.202, 20.598], [6.816, 7.399, 20.648], [1.099, 5.365, 24.061], [9.85, 7.952, 25.147], [1.101, 3.991, 25.533], [1.1, 1.548, 25.579], [4.554, 10.468, 21.933], [2.85, 7.954, 25.153], [2.849, 1.231, 23.76], [3.03, 6.43, 15.057], [4.602, 1.271, 20.115], [9.85, 2.698, 25.16], [6.35, 2.697, 25.158], [0.751, 4.953, 15.882], [1.203, 1.02, 19.736], [8.099, 3.99, 25.534], [0.572, 7.06, 18.524], [2.848, 3.955, 23.577], [8.289, 5.489, 17.498], [1.33, 7.896, 21.41], [4.598, 0.115, 24.046], [1.095, 6.803, 25.582], [6.35, 1.232, 23.764], [6.976, 9.18, 17.173], [3.005, 4.025, 21.385], [8.1, 1.548, 25.58], [2.868, 9.203, 21.475], [1.136, 10.471, 21.869], [4.203, 1.379, 18.058], [2.65, 2.434, 20.172], [1.098, 9.243, 25.518], [0.738, 6.276, 20.324], [8.1, 0.118, 24.047], [8.898, 2.341, 18.287], [9.668, 5.013, 19.887], [6.188, 9.059, 21.42], [2.85, 2.697, 25.156], [5.798, 0.859, 10.99], [1.967, 8.5, 16.598], [3.137, 10.403, 16.557], [2.633, 5.453, 19.94], [4.873, 9.081, 16.632], [8.133, 1.067, 19.938], [7.168, 8.174, 15.449], [5.115, 7.025, 16.09], [1.044, 0.666, 17.716], [7.264, 1.179, 13.254], [8.396, 3.298, 15.794], [10.454, 9.011, 17.566], [8.828, 9.23, 14.355], [4.891, 6.4, 19.608], [6.543, 2.752, 14.593], [9.235, 5.556, 15.558], [6.315, 2.484, 19.561], [2.167, 4.49, 14.213], [8.914, 10.177, 16.37], [10.107, 7.72, 15.47], [1.16, 6.035, 12.974], [4.062, 5.996, 17.629], [9.902, 1.722, 16.334], [4.371, 8.039, 20.989], [6.723, 4.958, 19.561], [2.921, 10.318, 19.811], [1.864, 1.811, 12.774], [1.556, 8.034, 14.419], [2.034, 6.266, 17.145], [8.483, 8.435, 18.353]]}, "structure_after_r2SCAN": {"cell_angstrom": [10.5, 10.5, 31.0], "elements": "O O Si O Si O O O O O Si Si O O O O O O O Si O O Si O O O O O Si O O O O Si O Si O Si O O Si O O O Si O O O Si O Si Si Si Si Si O O O O O O O O O Si Si Si Si O Si O Si Hf O O O Hf Hf O O O O O O Hf Hf O O O O O O O O O O O O O O O Hf Hf O O Hf Hf O O Hf Hf O O O Hf O O Hf Hf Hf O Hf O O O O O Hf O O Hf Hf O Hf O O O O Hf Hf O O Hf Hf O O Ho O O Ho O Ho O O O Ho Ho Ho Ho Ho O Ho O O O O Ho O O O O Ho Ho O", "tags": "000100110111100000111011001101010000010101100100101111111100111110000000112212212121222121111221222222112111122221221122112121122211211112121112111111111111111111111111111111", "positions_angstrom": [[3.497, 2.172, 6.513], [4.709, 10.22, 8.84], [0.591, 2.062, 8.875], [7.456, 2.602, 9.5], [2.102, 1.363, 6.523], [1.678, 7.81, 5.415], [0.808, 2.003, 10.448], [2.779, 3.637, 10.936], [9.574, 1.588, 8.531], [8.438, 0.621, 10.843], [6.779, 3.967, 9.979], [7.551, 5.424, 12.489], [5.42, 3.779, 10.84], [1.025, 2.388, 5.858], [9.637, 4.157, 6.606], [4.038, 8.484, 6.067], [7.383, 0.137, 8.482], [5.687, 0.768, 6.673], [5.214, 8.2, 10.636], [4.087, 4.456, 11.486], [9.993, 6.337, 10.7], [10.448, 8.305, 9.148], [4.673, 1.003, 9.842], [7.772, 4.663, 11.07], [1.365, 6.654, 7.796], [8.922, 6.267, 8.226], [7.888, 7.849, 10.04], [2.423, 7.896, 10.061], [2.509, 8.99, 6.173], [10.317, 8.16, 12.694], [2.26, 10.498, 5.648], [3.277, 1.073, 10.622], [4.19, 7.248, 8.444], [8.236, 1.189, 9.35], [9.948, 6.637, 5.88], [6.011, 10.142, 7.814], [7.526, 5.428, 6.186], [3.963, 7.326, 10.032], [5.747, 3.474, 6.588], [5.864, 3.204, 16.616], [4.978, 2.168, 7.127], [6.88, 4.698, 13.72], [1.396, 2.205, 15.142], [4.911, 2.234, 8.77], [9.001, 5.64, 6.735], [9.041, 5.85, 13.064], [5.216, 6.1, 6.548], [1.629, 1.094, 8.071], [1.321, 1.029, 14.015], [0.963, 3.523, 8.235], [5.347, 1.634, 16.736], [9.294, 7.193, 9.505], [6.735, 8.025, 11.178], [2.225, 2.15, 11.2], [10.314, 6.607, 12.268], [3.977, 5.946, 10.846], [4.07, 4.313, 13.07], [4.74, 1.402, 15.259], [6.573, 4.87, 8.641], [2.074, 9.091, 7.726], [6.728, 6.781, 12.187], [7.124, 9.304, 12.12], [10.282, 0.518, 14.037], [6.663, 0.727, 16.985], [7.144, 0.43, 11.827], [6.244, 4.941, 7.034], [4.938, 7.596, 7.076], [1.471, 7.997, 8.721], [6.199, 8.6, 7.348], [1.042, 6.544, 6.197], [1.518, 5.007, 5.913], [0.704, 3.779, 6.632], [9.983, 9.039, 21.17], [4.668, 2.618, 21.276], [6.335, 6.38, 23.472], [9.835, 3.857, 23.283], [6.403, 3.752, 21.064], [8.085, 5.264, 23.765], [8.081, 9.143, 25.218], [8.117, 9.955, 21.513], [6.335, 3.855, 23.281], [8.005, 4.971, 21.714], [2.835, 6.379, 23.474], [10.066, 10.043, 19.442], [4.584, 5.265, 23.764], [1.083, 0.017, 23.75], [8.088, 6.704, 25.285], [7.961, 2.455, 21.286], [9.834, 1.136, 23.464], [2.24, 10.199, 14.283], [9.438, 7.302, 20.486], [6.248, 7.336, 17.828], [4.664, 5.102, 21.47], [4.582, 9.144, 25.222], [4.585, 6.704, 25.288], [1.032, 4.736, 21.616], [6.332, 9.108, 23.269], [4.583, 3.89, 25.234], [9.835, 6.382, 23.463], [4.583, 1.449, 25.279], [9.835, 9.11, 23.267], [6.336, 7.854, 24.855], [7.507, 3.608, 17.72], [6.174, 10.243, 19.577], [2.835, 9.105, 23.268], [8.088, 6.608, 19.037], [9.595, 3.71, 21.213], [10.352, 2.104, 20.351], [6.795, 7.309, 20.408], [1.084, 5.265, 23.763], [9.835, 7.852, 24.85], [1.085, 3.891, 25.235], [1.084, 1.448, 25.281], [4.544, 10.389, 21.632], [2.835, 7.854, 24.856], [2.834, 1.131, 23.463], [3.018, 6.404, 14.898], [4.593, 1.194, 19.843], [9.835, 2.598, 24.863], [6.334, 2.597, 24.861], [0.775, 4.936, 15.787], [1.182, 0.932, 19.492], [8.083, 3.89, 25.237], [0.541, 7.006, 18.271], [2.833, 3.855, 23.28], [8.252, 5.441, 17.269], [1.316, 7.825, 21.104], [4.583, 0.015, 23.749], [1.08, 6.703, 25.285], [6.334, 1.132, 23.467], [6.953, 9.152, 16.962], [2.985, 3.956, 21.08], [8.084, 1.448, 25.283], [2.861, 9.114, 21.174], [1.129, 10.391, 21.571], [4.176, 1.323, 17.803], [2.629, 2.352, 19.898], [1.083, 9.143, 25.221], [0.712, 6.194, 20.046], [8.084, 0.018, 23.75], [8.893, 2.261, 18.074], [9.654, 4.923, 19.599], [6.177, 8.985, 21.118], [2.834, 2.597, 24.859], [5.818, 0.848, 10.98], [1.976, 8.445, 16.428], [3.108, 10.348, 16.373], [2.607, 5.383, 19.624], [4.849, 9.041, 16.389], [8.132, 0.993, 19.702], [7.179, 8.137, 15.25], [5.131, 6.995, 15.867], [1.017, 0.565, 17.479], [7.31, 1.124, 13.237], [8.384, 3.259, 15.632], [10.432, 8.95, 17.344], [8.849, 9.185, 14.201], [4.906, 6.313, 19.345], [6.545, 2.733, 14.461], [9.294, 5.549, 15.434], [6.312, 2.391, 19.302], [2.153, 4.428, 14.151], [8.902, 10.128, 16.177], [10.121, 7.695, 15.317], [1.116, 5.913, 12.91], [4.12, 5.903, 17.373], [9.869, 1.644, 16.157], [4.358, 7.971, 20.665], [6.692, 4.882, 19.288], [2.91, 10.234, 19.512], [1.902, 1.918, 12.746], [1.577, 7.994, 14.293], [2.091, 6.23, 16.987], [8.467, 8.365, 18.114]]}, "notes_on_the_results": {"known_limit": "Where our DFT code holds a lanthanide's 4f shell in the core, it uses pslibrary's PAW files with an added f projector. That projector was set by agreement with VASP, so a repeat in VASP isn't wholly independent. "}, "run_times": ["melt and quench of 2 cells with the learned potential PET-MAD, 64 runs (174 atoms): 2,765 to 5,926 s each on 4 vCPUs (AMD EPYC, Intel Xeon).", "r²SCAN relaxation in our DFT code, 128 runs (174 atoms): 174 to 1,104 s each on 16 vCPUs (AMD EPYC, Intel Xeon).", "HSE06 single point in our DFT code, 4 runs (174 atoms): 585 to 1,023 s each on 16 vCPUs (AMD EPYC, Intel Xeon)."]}